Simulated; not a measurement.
{"formula": "CsCeMo2O8", "space_group": "P-3m1", "property": "magnetic ordering temperature, exchange couplings and magnons", "method": {"name": "r²SCAN+U (U = 1 eV on Ce and 2.7 eV on Mo) fit to collinear orders' energies, with a classical Monte Carlo", "program": "The DFT code and UppASD 6.0.2", "known_error": "Our tests had too few crystals with such spins to give its error."}, "notes": ["These values belong to the calculated collinear order, which may well not be the real one, and another order would have others.", "The couplings are from the energies of collinear orders, with the relaxed crystal held. 6 runs were made, in cells of up to 24 atoms. The k-meshes have 18 to 36 points.", "The remaining notes are on the crystal's structure and ground state.", "In our tests on UO₂, CeO₂ and CeF₃, the gap in r²SCAN+U was about 1 to 3 eV too narrow (against the measured gaps in Chen and Kaltsoyannis, J. Phys. Chem. C 126, 11426, 2022; Lukens et al., Chemical Science, 2023; and Itoh et al., Journal of Luminescence, 2009).", "r²SCAN+U can choose the wrong magnetic order, or give one to a crystal that really has none."], "caution": "Some of these results are doubtful; see the notes after them.", "structure": {"cell": {"a": 6.131, "c": 8.32}, "sites": [["Cs", "1a", 0, 0, 0], ["Ce", "1b", 0, 0, 0.5], ["Mo", "2d", "1/3", "2/3", 0.2522], ["O", "2d", "1/3", "2/3", 0.0452], ["O", "6i", 0.1746, 0.8254, 0.3219]], "relaxed_in": "r²SCAN+U (U = 1 eV on Ce and 2.7 eV on Mo)", "starting_structure": "a calculated one from the Open Quantum Materials Database"}, "values": {"curie_temperature_K": null}, "ground_state": {"method": "r²SCAN+U", "program": "dft", "energy_above_hull_meV_per_atom": 32, "magnetic_order": "ferromagnetic", "kind_of_order_is_decided_in_this_method": false}, "notes_on_the_results": {"notes": ["Because of the f moments of Ce, none of the figures below is given as a value.", "They are fitted to E = −Σ J e·e over pairs of unit vectors, so a positive J favours parallel spins. There are 2 couplings, out to 8.3 Å, which take in those of longer bonds. The fit misses the energies by 0.00 meV per spin, where those energies span 0.00 meV per spin. The spins are Ce 1.0 μB, by the orders' net moments. Spin–orbit coupling is left out, and the functional describes the f moments of Ce badly, so what follows may be far from the truth.", "No coupling reaches 0.01 meV, so its spins are as good as free, and there are no values.", "The remaining notes are on the crystal's structure and ground state.", "The crystal lies 32 meV per atom above another structure of this formula, one built by analogy with a form of CsNdMo₂O₈, in space group P2/c.", "The magnetic order is undecided, since the lowest states are too close to rank with confidence."]}, "run_times": {"this_property": ["r²SCAN+U single point, 2 runs (24 atoms, 24 k-points, spin-polarised): 39 to 40 s each on 16 vCPUs (Intel Xeon).", "r²SCAN+U single point, 4 runs (24 atoms, spin-polarised): from 85 s (36 k-points) to 2.4 min (18 k-points) on 4 vCPUs (Intel Xeon), summing to 7.5 min.", "Together these used 51 vCPU-minutes."]}}